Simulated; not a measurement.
{"formula": "Ba2Au3InBi4", "space_group": "P-4m2", "property": "electric field gradients and quadrupole couplings", "method": {"name": "r²SCAN+rVV10", "program": "dft", "known_error": "These runs use's own PAW data, which differ from the ground state's."}, "notes": ["Spin–orbit coupling is left out, which can move the gradients at and beside Au, In and Bi. In our tests it moved some heavy elements' by next to nothing, and Bi's in Bi₂Se₃ by over half."], "caution": "Some of these results are doubtful; see the notes after them.", "structure": {"cell": {"a": 5.129, "c": 11.314}, "sites": [["Ba", "2g", 0, 0.5, 0.2481], ["Au", "1a", 0, 0, 0], ["Au", "2g", 0, 0.5, 0.62], ["In", "1b", 0.5, 0.5, 0], ["Bi", "1c", 0.5, 0.5, 0.5], ["Bi", "1d", 0, 0, 0.5], ["Bi", "2g", 0, 0.5, 0.8663]], "relaxed_in": "r²SCAN+rVV10", "starting_structure": "a calculated one from the Alexandria database"}, "values": {"sites": {"Ba": {"Vzz_1e21_V_per_m2": -0.89, "asymmetry": 0.52, "isotope": "137Ba", "quadrupole_coupling_size_MHz": 5.09, "highest_NQR_line_MHz": 2.66}, "Au1": {"Vzz_1e21_V_per_m2": -2.67, "asymmetry": 0.0, "isotope": "197Au", "quadrupole_coupling_size_MHz": 35.3, "highest_NQR_line_MHz": 17.6}, "Au2": {"Vzz_1e21_V_per_m2": -2.82, "asymmetry": 0.31, "isotope": "197Au", "quadrupole_coupling_size_MHz": 37.3, "highest_NQR_line_MHz": 18.9}, "In": {"Vzz_1e21_V_per_m2": -10.3, "asymmetry": 0.0, "isotope": "115In", "quadrupole_coupling_size_MHz": 192, "highest_NQR_line_MHz": 32.0}, "Bi1": {"Vzz_1e21_V_per_m2": -53.2, "asymmetry": 0.0, "Vzz_axis": "along c", "isotope": "209Bi", "quadrupole_coupling_size_MHz": 543, "highest_NQR_line_MHz": 90.4}, "Bi2": {"Vzz_1e21_V_per_m2": -56.4, "asymmetry": 0.0, "Vzz_axis": "along c", "isotope": "209Bi", "quadrupole_coupling_size_MHz": 575, "highest_NQR_line_MHz": 95.9}, "Bi3": {"Vzz_1e21_V_per_m2": 9.08, "asymmetry": 0.66, "Vzz_axis": "at right angles to c", "isotope": "209Bi", "quadrupole_coupling_size_MHz": 92.7, "highest_NQR_line_MHz": 14.9}}}, "ground_state": {"method": "r²SCAN+rVV10", "program": "dft", "energy_above_hull_meV_per_atom": 83, "magnetic_order": "none"}, "notes_on_the_results": {"notes": ["The gradients are for atoms at rest. Vzz is the tensor's principal value of largest size. A coupling is the size of eQVzz/h, for the isotope's tabulated quadrupole moment Q (Stone, IAEA, INDC(NDS)-0833, 2021, and for Bi arXiv:2503.19488). A site's number counts its element's sites in the structure's order.", "At Bi3, a coarser mesh of k-points changes the gradient by 5%.", "By Löwdin's projections in the DFT code, Bi1's p orbital along the axis of Vzz holds 1.32 electrons, and the two across it 1.07 each on average; Bi2's p orbital along the axis of Vzz holds 1.33 electrons, and the two across it 1.07 each on average; Bi3's p orbital along the axis of Vzz holds 1.07 electrons, and the two across it 1.25 each on average. These counts move charge from anions to cations, so they compare only between sites with like neighbours, and to about 0.03 electron. In our tests such counts followed large changes of a gradient, but not always those of about 10%.", "The gradient at Au1 and Au2 is less sure than the known error says. Those of linear gold(I) were 11 to 38% too small, and those of square-planar gold(III) up to 1.9 mm/s off, most of all where the measured one is near zero.", "At Ba, Au1, Au2 and In, a coarser mesh of k-points may change the gradient by up to a quarter, or by 0.04 × 10²¹ V/m² where it is small."]}, "run_times": {"this_property": ["r²SCAN+rVV10 single point with electric field gradients (10 atoms, 1,280 k-points): 3.4 min on 4 vCPUs (Intel Xeon).", "r²SCAN+rVV10 single point with electric field gradients on a coarser k-mesh as a check (10 atoms, 648 k-points): 96 s on 4 vCPUs (Intel Xeon).", "r²SCAN+rVV10 single point (10 atoms, 294 k-points): 53 s on 4 vCPUs (AMD EPYC).", "Together these used 24 vCPU-minutes."]}}